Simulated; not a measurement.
{"formula": "Cu2ZnSiS4", "space_group": "I-42m", "property": "Seebeck coefficient against doping and temperature", "of": {"carriers": "electrons"}, "method": {"name": "Boltzmann equation at a constant relaxation time, on r²SCAN's bands with spin–orbit coupling", "program": "The DFT code and BoltzTraP2 26.3.1", "known_error": "In our only tests with gaps over 1 eV in r²SCAN, on three oxides and TiCoSb, whose gaps reach 2.2 eV, it fell short of all 14 measured coefficients, typically by a third."}, "notes": ["BoltzTraP2 interpolated the bands from 127 k-points that symmetry leaves distinct, and misses further points near the edges by about 1 meV.", "Each mass is that of one parabolic band with as many electrons and the same conductivity or Seebeck coefficient.", "The values without an axis are for grains of all orientations side by side.", "While one sign of carrier conducts, the coefficient depends on how the relaxation time changes with energy, and not on its length. The second set of values has scattering in proportion to the density of states, which in doped crystals missed measurements by more, nearly always falling short, and sometimes had the wrong sign.", "Doping only moves the Fermi level in the static crystal's bands, which is crude at 10²¹ per cm³. Phonon drag and polarons are left out, and whether the crystal can be so doped or so heated isn't calculated.", "The remaining notes are on the crystal's structure and ground state.", "r²SCAN puts Cu's and Ag's filled d levels too high, so such a compound's gap is typically 0.6 to 1.1 eV too narrow, and can close."], "caution": "Some of these results are doubtful; see the notes after them.", "structure": {"cell": {"a": 5.225, "c": 10.486}, "sites": [["Cu", "4d", 0, 0.5, 0.25], ["Zn", "2a", 0, 0, 0], ["Si", "2b", 0, 0, 0.5], ["S", "8i", 0.2333, 0.2333, 0.3772]], "relaxed_in": "r²SCAN", "starting_structure": "a calculated one from the Alexandria database"}, "values": {"net_doping_per_cm3": [1e+18, 1e+19, 1e+20, 1e+21], "seebeck_coefficient_microvolt_per_K": {"300 K": [-316, -138, -44, null], "600 K": [-413, -224, -103, null], "900 K": [-496, -306, -169, null]}, "seebeck_coefficient_with_scattering_by_density_of_states_microvolt_per_K": {"300 K": [-264, -96, 1, null], "600 K": [-350, -162, -14, null], "900 K": [-405, -211, -46, null]}, "seebeck_coefficient_by_axis_microvolt_per_K": {"a": {"300 K": [-316, -138, -44, null], "600 K": [-413, -224, -106, null], "900 K": [-499, -309, -175, null]}, "c": {"300 K": [-316, -138, -44, null], "600 K": [-412, -223, -97, null], "900 K": [-487, -296, -150, null]}}, "conductivity_over_relaxation_time_1e18_per_ohm_m_s": {"300 K": [0.11, 1.0, 8.1, null], "600 K": [0.099, 0.96, 7.7, null], "900 K": [0.086, 0.84, 7.1, null]}, "conductivity_over_relaxation_time_by_axis_1e18_per_ohm_m_s": {"a": {"300 K": [0.12, 1.1, 8.8, null], "600 K": [0.11, 1.1, 8.5, null], "900 K": [0.095, 0.93, 7.9, null]}, "c": {"300 K": [0.087, 0.84, 6.5, null], "600 K": [0.079, 0.77, 6.1, null], "900 K": [0.068, 0.66, 5.4, null]}}, "undoped_seebeck_coefficient_microvolt_per_K": {"900 K": -622}, "undoped_seebeck_coefficient_with_scattering_by_density_of_states_microvolt_per_K": {"900 K": -898}, "undoped_seebeck_coefficient_by_axis_microvolt_per_K": {"a": {"900 K": -633}, "c": {"900 K": -591}}, "undoped_conductivity_over_relaxation_time_1e18_per_ohm_m_s": {"900 K": 0.00028}, "undoped_conductivity_over_relaxation_time_by_axis_1e18_per_ohm_m_s": {"a": {"900 K": 0.0003}, "c": {"900 K": 0.00022}}, "undoped_carriers_of_each_sign_per_cm3": {"900 K": 2700000000000000.0}, "fermi_level_above_the_conduction_band_bottom_eV": {"300 K": [-0.03, 0.06, 0.26, null], "600 K": [-0.12, 0.02, 0.24, null], "900 K": [-0.24, -0.05, 0.19, null]}, "conductivity_mass_in_electron_masses": {"300 K": [0.26, 0.27, 0.35, null], "600 K": [0.29, 0.29, 0.37, null], "900 K": [0.33, 0.33, 0.4, null]}, "seebeck_mass_in_electron_masses": {"300 K": [0.25, 0.25, 0.32, null], "600 K": [0.27, 0.27, 0.4, null], "900 K": [0.34, 0.35, 0.52, null]}, "highest_power_factor_over_relaxation_time_1e10_W_per_m_K2_s": {"300 K": 6.3, "600 K": 28, "900 K": 63}, "doping_at_that_power_factor_per_cm3": {"300 K": 6e+20, "600 K": 7e+20, "900 K": 9e+20}, "seebeck_coefficient_at_that_power_factor_microvolt_per_K": {"300 K": -42, "600 K": -85, "900 K": -120}, "with_a_coefficient_of_at_least_100_microvolt_per_K": {"highest_power_factor_over_relaxation_time_1e10_W_per_m_K2_s": {"300 K": 2.0, "600 K": 10}, "doping_at_that_power_factor_per_cm3": {"300 K": 1e+19, "600 K": 1e+20}, "seebeck_coefficient_at_that_power_factor_microvolt_per_K": {"300 K": -138, "600 K": -100}}, "gap_of_these_bands_eV": 1.63}, "ground_state": {"method": "r²SCAN", "program": "dft", "energy_above_hull_meV_per_atom": 0, "magnetic_order": "none"}, "notes_on_the_results": {"notes": ["The bands have a gap of 1.63 eV, against a gap of 1.65 eV without spin–orbit coupling.", "Within 0.3 eV of their bottom, the conduction bands have minima at Γ (one valley).", "The undoped values hang on the gap, and the coefficient above all on the assumption that electrons and holes have the same relaxation time. At 900 K they hold only for a perfect crystal, since a real one's defects can outnumber so few carriers. At 900 K the coefficient can be tens of μV/K off, since the sums count no state over 18 kT from the Fermi level. At 300 and 600 K the gap is too wide for the sums to give them.", "A null Seebeck coefficient at one doping is where the Fermi level would lie over 0.5 eV beyond the gap, which wasn't calculated.", "The highest power factor is sought among the dopings of 10¹⁷ to 10²¹ per cm³ that give the coefficient the carriers' own sign, and leave the Fermi level within 0.5 eV of the gap. At 300, 600 and 900 K it is still rising at one of those limits. At 300 and 600 K its coefficient is under 100 μV/K in size, so the carriers' own conduction of heat would leave a poor thermoelectric."]}, "run_times": {"this_property": ["r²SCAN+SOC single point with band energies, 3 runs (8 atoms, 75 k-points): from 9 s (bands at 24 k-points) to 18 s (bands at 101 k-points) on 16 vCPUs (AMD EPYC), summing to 39 s.", "BoltzTraP2, band interpolation and Boltzmann transport (8 atoms, 18 bands, 127 irreducible k-points): 7 s on 4 vCPUs (AMD EPYC).", "BoltzTraP2, band interpolation and search for valleys (8 atoms, 18 bands, 127 irreducible k-points): 2 s on 4 vCPUs (AMD EPYC).", "Together these used 11 vCPU-minutes."]}}